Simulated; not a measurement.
{"formula": "Sr2TaWO6", "space_group": "Fm-3m", "property": "orbital make-up of the electronic states", "method": {"name": "r²SCAN+U (U = 3 eV on W), with Löwdin's projections of the states", "program": "our DFT code", "known_error": "In our tests on eleven compounds of Cr to Ni, VASP's U, which acts on other orbitals than our DFT code's, gave the d states 1 to 9 points more of the valence edge, in one made the lowest empty state another band's, and moved the d states' centre up by up to 0.4 eV and the anion's p down by up to 0.6 in the five where those were compared, while another choice of orbitals often changes a share by 10 to 60% of itself."}, "notes": ["Our DFT code projects the states on free atoms' orbitals, made orthogonal by Löwdin's method, and our own script averages over energy, so counts and shares are approximate.", "A shell's centre is the mean energy of the middle 80% of its filled states, over all its element's atoms, and its marks are the means around their 10% and 90% points. Its count includes its share of the bonds, so a formally empty shell has one too.", "What a shell has below the lowest energy that is counted, as in the 2s bands of N, O and F, is left out, so its count can be short.", "Energies are from the valence-band top, and states are counted down to −12 eV. A shell may have gaps between its marks, so its centre is a mean and needn't be a level. Weight in a distant band can pull a mark far out, and the centre too.", "The U lowers the filled states of the shell that it acts on and raises the empty ones, so these figures depend on its size.", "The shares of the highest filled and the lowest empty state are means over any states that are degenerate with them. Those within 0.3 eV can differ, since a flatter band nearby can outweigh that state.", "The rest of the states lies in shells that aren't named, such as most elements' outer s, or in no orbital, as between the atoms. Most metals' empty p shells aren't projected on, so their neighbours' counts and shares take in part of that weight.", "The empty d shell of Sr is projected on for the shares, and not for the counts.", "The d shell of Sr is wide enough to take in part of the neighbours' states, so its weight in the filled states can be too high.", "These states are calculated without spin–orbit coupling, which would split Ta 5d and W 5d.", "The remaining notes are on the crystal's structure and ground state.", "The gap in r²SCAN+U may be too narrow, but a U on Mo or W can also open a gap in a crystal that is really a metal.", "The magnetic orders were compared without spin–orbit coupling, which is strong on W, and can change which is lowest.", "r²SCAN+U can choose the wrong magnetic order, or give one to a crystal that really has none."], "caution": "The crystal's structure or ground state is in some doubt; see the notes after the results.", "values": {"filled_shells": {"W 5d": {"electrons_per_atom": 4.0, "centre_eV": -3.83, "lower_mark_eV": -7.4, "upper_mark_eV": -0.5}, "Ta 5d": {"electrons_per_atom": 2.5, "centre_eV": -6.49, "lower_mark_eV": -7.7, "upper_mark_eV": -2.9}, "O 2p": {"electrons_per_atom": 5.1, "centre_eV": -5.22, "lower_mark_eV": -7.4, "upper_mark_eV": -3.5}}, "shares_within_0.3_eV_of_the_valence_band_top_percent": {"W 5d": 59, "O 2p": 38, "Sr 4d": 1, "the rest": 1}, "shares_within_0.3_eV_of_the_conduction_band_bottom_percent": {"Ta 5d": 54, "W 5d": 31, "Sr 4d": 8, "O 2p": 5, "the rest": 2}, "shares_of_the_highest_filled_state_percent": {"W 5d": 58, "O 2p": 41, "the rest": 1}, "shares_of_the_lowest_empty_state_percent": {"Ta 5d": 54, "W 5d": 33, "Sr 4d": 9, "O 2p": 3, "the rest": 2}}, "structure": {"cell": {"a": 8.1}, "sites": [["Sr", "8c", 0.25, 0.25, 0.25], ["W", "4a", 0, 0, 0], ["Ta", "4b", 0.5, 0.5, 0.5], ["O", "24e", 0.2564, 0, 0]], "relaxed_in": "r²SCAN+U (U = 3 eV on W)", "starting_structure": "a guess, made by putting other elements into a known structure and scaling its cell"}, "ground_state": {"method": "r²SCAN+U", "program": "our DFT code", "energy_above_hull_meV_per_atom": 74, "magnetic_order": "antiferromagnetic"}, "notes_on_the_results": {"notes": ["The remaining notes are on the crystal's structure and ground state.", "The lowest calculated mixture of competing phases rests on the fitted energy of W, with which that metal's compounds are usually off by 0.1 eV for each of its atoms, and seldom by over 0.3. Alloys and other metal-rich compounds of W are left out in r²SCAN+U, and one of them might lower the mixture."]}, "run_times": {"this_property": ["Our DFT code, r²SCAN+U single point with density of states, 2 runs (20 atoms, 75 k-points, 700-point k-mesh for the density of states, spin-polarised): 37 to 49 s each on 16 vCPUs (AMD EPYC).", "Of these, the runs added for the analysis of the shells (methods run: r²SCAN+U) used 13 vCPU-minutes.", "Of these, the runs added for the analysis of the band edges (methods run: r²SCAN+U) used 9.9 vCPU-minutes.", "A calculation may also rest on runs that weren't added for it."]}}